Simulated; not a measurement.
{"formula": "Y2CdSe4", "space_group": "Fd-3m", "property": "electronic permittivity and Born charges", "method": {"name": "HSE06 perturbation theory, with the ions held, on the structure from r²SCAN+rVV10", "program": "dft", "known_error": "In our tests of HSE06 on 19 crystals without moments, the electronic permittivity was typically 2% from the measured one, and at worst 35% too low."}, "notes": ["The indices and the reflectance, at normal incidence, hold well below the gap and above the vibrations, and the polarisability is by Clausius and Mossotti's relation.", "Tensors have x along a and y in the plane of a and b, and a Born tensor is that of the atom at its site's listed position, with a row for each direction of the field.", "The structure's stability wasn't tested in HSE06."], "caution": "Some of these results are doubtful; see the notes after them.", "values": {"electronic_permittivity": 6.09, "refractive_index": 2.47, "principal_refractive_indices": [2.468, 2.468, 2.468], "birefringence": 0.0, "reflectance_below_the_gap": 0.179, "electronic_polarisability_Å3_per_formula_unit": 29.9, "electronic_permittivity_tensor": [[6.09, 0, 0], [0, 6.09, 0], [0, 0, 6.09]], "born_charges_e": [{"site": "Y", "mean": 3.58, "tensor": [[3.58, 0.39, 0.39], [0.39, 3.58, 0.39], [0.39, 0.39, 3.58]]}, {"site": "Cd", "mean": 2.65}, {"site": "Se", "mean": -2.45, "tensor": [[-2.45, -0.26, -0.26], [-0.26, -2.45, -0.26], [-0.26, -0.26, -2.45]]}]}, "structure": {"origin_choice": 2, "cell": {"a": 11.681}, "sites": [["Y", "16c", 0, 0, 0], ["Cd", "8b", 0.375, 0.375, 0.375], ["Se", "32e", 0.2439, 0.2439, 0.2439]], "relaxed_in": "r²SCAN+rVV10", "starting_structure": "a calculated one from the Materials Project"}, "ground_state": {"method": "r²SCAN+rVV10", "program": "dft", "energy_above_hull_meV_per_atom": 3, "magnetic_order": "none"}, "notes_on_the_results": {"notes": ["The DFT code puts the error of ε∞ from its k-points at 0.069, or 1.1% of its mean, which is within the 5% that we allow.", "Where the gap without exact exchange is narrow or closed, as it is here, HSE06's electronic permittivity can be far off.", "The remaining notes are on the crystal's structure and ground state.", "At its size, the gap in r²SCAN+rVV10 is typically 20 to 40% too narrow, by our tests, and can be under half the real one."]}, "run_times": {"this_property": ["HSE06 single point (14 atoms, 3×3×3 k-mesh): 19 s on 16 vCPUs (Intel Xeon).", "HSE06 DFPT permittivity and Born charges with their ground state (14 atoms, 3×3×3 k-mesh, 6×6×6 k-mesh for the field's response in a reduced basis, 2×2×2 k-mesh for the exact exchange in that response): 12 min on 32 vCPUs (Intel Xeon).", "Together these used 6.7 vCPU-hours."]}}